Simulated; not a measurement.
{"formula": "HfTiAg", "space_group": "P4/nmm", "property": "orbital make-up of the electronic states", "method": {"name": "r²SCAN, with Löwdin's projections of the states", "program": "our DFT code", "known_error": "In our tests on 61 crystals, our DFT code and VASP agreed within 0.05 eV on a centre and 1 point on a share nine times in ten, but another choice of orbitals often changes a share by 10 to 60% of itself, and typically moves a centre by 0.1 eV, or by 0.3 for an early metal's d and 0.7 for a metal's p."}, "notes": ["Our DFT code projects the states on free atoms' orbitals, made orthogonal by Löwdin's method, and our own script averages over energy, so counts and shares are approximate.", "A shell's centre is the mean energy of the middle 80% of its filled states, over all its element's atoms, and its marks are the means around their 10% and 90% points. Its count includes its share of the bonds, so a formally empty shell has one too.", "Energies are from the Fermi level, and states are counted down to −12 eV, or −17 for Hf 5d and Ti 3d. A shell may have gaps between its marks, so its centre is a mean and needn't be a level. Weight in a distant band can pull a mark far out, and the centre too.", "Densities of states are of both spins, and are converged to about 5%, except beside narrow peaks and in dips. Those at the Fermi level are averaged over about 0.1 eV, so beside a steep edge they take in its tail.", "The rest of the states lies in shells that aren't named, such as most elements' outer s, or in no orbital, as between the atoms. Most metals' empty p shells aren't projected on, so their neighbours' counts and shares take in part of that weight.", "These states are calculated without spin–orbit coupling, which would split Hf 5d."], "caution": "The crystal's structure or ground state is in some doubt; see the notes after the results.", "values": {"filled_shells": {"Hf 5d": {"electrons_per_atom": 3.1, "centre_eV": -1.78, "lower_mark_eV": -4.9, "upper_mark_eV": -0.4}, "Ti 3d": {"electrons_per_atom": 2.9, "centre_eV": -1.19, "lower_mark_eV": -2.4, "upper_mark_eV": -0.3}, "Ag 4d": {"electrons_per_atom": 9.7, "centre_eV": -5.45, "lower_mark_eV": -6.4, "upper_mark_eV": -4.4}}, "states_at_the_fermi_level_per_eV_per_atom": 0.52, "mean_states_per_eV_per_atom_in_ranges_from_the_fermi_level": {"−1.5 to 0 eV": 0.86, "−0.3 to 0 eV": 0.77, "0 to 0.3 eV": 0.51, "0 to 1.5 eV": 0.81}, "shares_at_the_fermi_level_percent": {"Ti 3d": 43, "Hf 5d": 34, "Ag 4d": 2, "the rest": 20}, "states_at_the_fermi_level_per_eV_per_atom_of_its_element": {"Hf 5d": 0.54, "Ti 3d": 0.68, "Ag 4d": 0.031}}, "structure": {"origin_choice": 2, "cell": {"a": 3.471, "c": 9.31}, "sites": [["Hf", "2c", 0.25, 0.25, 0.2506], ["Ti", "2c", 0.25, 0.25, 0.9342], ["Ag", "2c", 0.25, 0.25, 0.5806]], "relaxed_in": "r²SCAN", "starting_structure": "a calculated one from the Alexandria database"}, "ground_state": {"method": "r²SCAN", "program": "our DFT code", "energy_above_hull_meV_per_atom": 30, "magnetic_order": "antiferromagnetic", "kind_of_order_is_decided_in_this_method": false}, "notes_on_the_results": {"notes": ["Within 1.5 eV of the Fermi level the density of states, per eV and atom and averaged over about 0.1 eV, is highest (1.45) at +0.55 eV. It stays above half of that from +0.38 to +0.88 eV. Within 1.5 eV of the Fermi level it is lowest (0.36) at +1.15 eV.", "The remaining notes are on the crystal's structure and ground state.", "The magnetic order is undecided, since the lowest states are too close to rank with confidence. Only some starts reach its moments, and DFT often gives such a metal moments that the real one lacks, so this one's may not be real.", "In its magnetic order, a distortion strains the crystal by up to 0.5% and shifts atoms by up to 0.02 Å, which is averaged out in the structure that is given."]}, "run_times": {"this_property": ["Our DFT code, r²SCAN single point with density of states (12 atoms, 200 k-points, 1,330-point k-mesh for the density of states, spin-polarised): 1.7 min on 16 vCPUs (AMD EPYC)."]}}